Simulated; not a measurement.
{"formula": "Sc8As4PS3", "space_group": "R-3m", "property": "optical response and colour of a metal", "method": {"name": "r²SCAN", "program": "dft", "known_error": "In our tests on 21 metals, its reflectance near 633 nm missed the measured one by 4 percentage points in the median, but by 19 to 28 in copper, TiN and AuAl₂, and in an earlier test by 38 in VN."}, "notes": ["The spectrum is that of independent particles, without local fields or spin–orbit coupling. The free electrons' damping isn't calculated, but taken as 0.1 eV. The transitions between bands are smeared by 0.1 eV, and their lifetimes, which would smooth peaks and dips, are left out.", "A reflectance is a flat surface's at normal incidence, and the colour is that of its mirror reflection in daylight. They and ε are means over polarisations. The film is free-standing and has that mean ε, and the sunlight is AM1.5G. The sphere is far smaller than the wavelength, and a value for a range is a mean over photon energy.", "The lowest plasmon is taken as the first energy at which ε₁ rises through zero with an ε₂ under 2, or under 5 if that zero is sharp. The strongest peak of energy loss can lie far higher. Over 8 eV ε₁ often grazes zero, so the plasmon can be many eV wide, and another zero could have counted. Its energy hasn't been tested against measurement."], "values": {"unscreened_plasma_energy_of_free_electrons_eV": 4.44, "polarisation_of_plasmon_and_onset": "none, as they are those of the mean ε", "lowest_plasmon_eV": 18.23, "interband_onset_eV": null, "reflectance_percent": {"450 nm": 34, "550 nm": 33, "633 nm": 30, "650 nm": 30}, "permittivity_at_633_nm": {"ε1": 7.1, "ε2": 7.0}, "interband_ε2": {"0.5 eV": 2.0, "0.75 eV": 0.78, "1 eV": 1.0, "1.25 eV": 2.7, "1.5 eV": 4.6, "2 eV": 7.0, "3 eV": 9.5, "5 eV": 8.6}, "colour_CIELAB": {"L*": 64, "a*": -2, "b*": -2, "C*": 3}, "sunlight_absorbed_by_an_opaque_piece_percent": 59, "daylight_through_a_10_nm_film_percent": 45, "width_of_hyperbolic_range_eV": 0.0, "absorption_of_a_small_sphere_in_water_um2_per_um3": {"400 to 700 nm": 13, "700 to 1350 nm": 15}, "mean_interband_ε2_from_800_to_2500_nm": 2.0}, "structure": {"cell": {"a": 7.581, "c": 18.561}, "sites": [["Sc", "6c", 0, 0, 0.25], ["Sc", "18h", 0.1648, 0.8352, 0.5821], ["As", "3a", 0, 0, 0], ["As", "9e", 0.5, 0, 0], ["P", "3b", 0, 0, 0.5], ["S", "9d", 0.5, 0, 0.5]], "relaxed_in": "r²SCAN", "starting_structure": "a calculated one from the Alexandria database"}, "ground_state": {"method": "r²SCAN", "program": "dft", "energy_above_hull_meV_per_atom": 7, "magnetic_order": "none"}, "notes_on_the_results": {"notes": ["The free electrons' plasma energy is 4.44 eV (4.4 across c and 4.5 along c). The mean ε₁ first rises through zero at 1.23 eV, but with an ε₂ of 3.6 that is too damped to count as a plasmon. With such a loss a zero counts only if its width is under a fifth of its energy, and this one's width is 0.28 eV, which depends on the assumed damping. The lowest zero that is sharp, or has little loss, is the plasmon at 18.23 eV. By axis, the lowest plasmons are: none under 8 eV (a zero at 1.23 eV is too damped) across c and 1.23 eV along c.", "Up to 8 eV, the mean ε₂ of the transitions between bands has a local peak of 9.5 at 3.6 eV. It is already over 1 at 0.3 eV, the lowest energy that is looked at, so no onset is given. But it falls under 1 higher up. Counting only energies below 5 eV, it stays there longest from 0.67 eV, and that stretch ends at 1.00 eV. A clear window, in which it stays under 1 just above the plasmon, is looked for only where the plasmon lies under 5 eV.", "Between 0.5 and 5 eV, a small sphere of it in water absorbs with its most prominent peak at 1.11 eV, where its cross-section for each volume is 37 μm² per μm³ and ε is −3.6 + 2.6i for the polarisation that absorbs most. By 5 eV that cross-section has risen further, to 45. The sphere's plasmon needs ε₁ near −3.5 and a small ε₂.", "From 5.66 eV to 6.66 eV, ε₁ is negative for one polarisation and positive for another, and that is the widest of several such stretches. But to count as hyperbolic it has to be larger in size than ε₂ in both, and no such range is 0.05 eV wide. Within that stretch it comes nearest at 5.79 eV, where ε is −0.42 + 7.4i across c and 0.41 + 7.1i along c."]}, "run_times": {"this_property": ["r²SCAN single point with independent-particle optics (16 atoms, 6×6×6 k-mesh, 216 bands, k·p interpolation between the k-points): 3.1 min on 4 vCPUs (AMD EPYC)."]}}